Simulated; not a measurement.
{"formula": "Ba6PdAs2", "space_group": "C2/m", "property": "one free layer's structure and bands, and the energy to peel it off the crystal", "method": {"name": "r²SCAN+rVV10", "program": "dft", "known_error": "Layers with moments or a Hubbard U are all but untested against measurement, and in our tests of r²SCAN+rVV10 on others its exfoliation energies lay within the wide scatter of measurements for three crystals and 35% under the one measurement for a fourth, and of gapless layers only graphene has been compared, whose work function it put 0.3 eV too low."}, "notes": ["The layer's values leave out spin–orbit coupling.", "The free layer keeps the order of spins that it has within the crystal, and no other was tried.", "r²SCAN can give a metal moments that the real one lacks, so the layer's may be false, and so may the bands that it has with them.", "The layer was relaxed with about 14 Å of vacuum between its images, keeping its symmetry, and wasn't tested for distortions or unstable vibrations. Its cell is converged to about 0.3% by its stress, with any steps made between relaxations in fixed cells.", "The space group and the ground state are the bulk crystal's, as are the sizes of the errors in the later notes, though their warnings about the method hold for the layer too."], "caution": "Some of these results are doubtful; see the notes after them.", "values": {"exfoliation_energy_meV_per_Å2": 34.1, "exfoliation_energy_meV_per_atom": 218, "layer_band_gap_eV": 0.0, "layer_states_at_fermi_level_per_eV_per_atom": 0.58, "layer_work_function_eV": 2.76, "layer_magnetic_order": "ferromagnetic", "layer_net_moment_μB_per_formula_unit": 0.3, "layer_thickness_between_outermost_nuclei_Å": 3.61, "layer_strain_when_freed_percent": {"least": 0.0, "greatest": 1.0}, "layer_spacing_in_the_crystal_Å": 7.67, "shortest_contact_between_layers_Å": 4.94}, "structure": {"free_layer": {"layer_group_in_its_standard_setting": "c2/m11", "cell": {"a": 4.692, "b": 12.607, "gamma": 100.72}, "columns": ["element", "x", "y", "height_Å"], "atoms": [["Ba", 0.2276, 0.4552, -1.803], ["Ba", 0.5542, 0.1084, -1.67], ["Ba", 0.8888, 0.7776, -1.578], ["Ba", 0.1112, 0.2224, 1.578], ["Ba", 0.4458, 0.8916, 1.67], ["Ba", 0.7724, 0.5448, 1.803], ["Pd", 0.0, 0.0, 0.0], ["As", 0.6693, 0.3386, -0.172], ["As", 0.3307, 0.6614, 0.172]], "relaxed_in": "r²SCAN+rVV10"}, "bulk_crystal": {"cell": {"a": 20.603, "b": 4.694, "c": 9.373, "beta": 103.09}, "sites": [["Ba", "4i", 0.1579, 0, 0.0917], ["Ba", "4i", 0.1717, 0, 0.5719], ["Ba", "4i", 0.4924, 0, 0.7621], ["Pd", "2a", 0, 0, 0], ["As", "4i", 0.333, 0, 0.6692]], "relaxed_in": "r²SCAN+rVV10", "starting_structure": "a calculated one from the Alexandria database"}}, "ground_state": {"method": "r²SCAN+rVV10", "program": "dft", "energy_above_hull_meV_per_atom": 69, "magnetic_order": "ferromagnetic", "kind_of_order_is_decided_in_this_method": false}, "notes_on_the_results": {"notes": ["Those differ slightly, which adds to the error of any difference between the runs, and can by itself fail a check.", "The shortest contact between the crystal's layers is Ba–Ba, which may be partly a chemical bond, unlike those in the van der Waals crystals of our tests.", "The remaining notes are on the crystal's structure and ground state.", "The magnetic order is undecided, since a rougher run with opposed spins, which are slight within the atomic spheres, ended near or below parallel spins and wasn't followed up. DFT often gives a metal weak moments that the real one lacks, so this one's may not be real."]}, "run_times": {"this_property": ["r²SCAN+rVV10 single point, 13 runs (9 atoms, 540 k-points, spin-polarised): 1.9 to 2.8 min each on 16 vCPUs, summing to 30 min.", "r²SCAN+rVV10 single point, 2 runs (9 atoms, 60 k-points, spin-polarised, cell with vacuum): 4.3 to 10 min each on 16 vCPUs (AMD EPYC).", "r²SCAN+rVV10 relaxation in a fixed cell, 8 runs (9 atoms, 60 k-points, spin-polarised, cell with vacuum): from 4.3 min (4 steps) to 25 min (7 steps) on 16 vCPUs, summing to 2.0 h.", "r²SCAN+rVV10 relaxation in a fixed cell (9 atoms, 60 k-points, spin-polarised, cell with vacuum, 4 steps): 8.8 min on 32 vCPUs (AMD EPYC).", "r²SCAN+rVV10 relaxation in a fixed cell, with its SCF unconverged (9 atoms, 60 k-points, spin-polarised, cell with vacuum): 6.0 min on 16 vCPUs (AMD EPYC).", "r²SCAN+rVV10 single point with band energies (9 atoms, 60 k-points, bands at 98 k-points, spin-polarised, cell with vacuum): 4.3 min on 16 vCPUs (AMD EPYC).", "Together these used 51 vCPU-hours."]}}